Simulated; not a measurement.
{"formula": "AuGa2", "space_group": "Fm-3m", "property": "the elastic constants, and the bulk, shear and Young's moduli", "method": {"name": "small strains, starting from the crystal as relaxed in r²SCAN+D4", "program": "our DFT code", "run_in": "r²SCAN+D4", "as_run": ["Our DFT code strained the relaxed crystal, in r²SCAN+D4."], "in_general": "The cell is strained slightly along each independent direction, its atoms are relaxed, and the elastic constants are read from the stresses, in the ground state's own method and magnetic order. The moduli are Hill's means for a dense polycrystal at 0 K. They say how a perfect crystal gives at first, and nothing of when it yields or breaks. Our DFT code, VASP or ABINIT gives the forces and stresses, and our own scripts fit the constants to them. Outside our DFT code they also relax the atoms, and they correct VASP's stress for its cutoff."}, "notes": ["Our DFT code strained the relaxed crystal, in r²SCAN+D4."], "structure": {"cell": {"a": 6.071}, "sites": [["Au", "4a", 0, 0, 0], ["Ga", "8c", 0.25, 0.25, 0.25]], "relaxed_in": "r²SCAN+D4", "starting_structure": "a measured one from the Crystallography Open Database"}, "values": {"bulk_modulus_in_GPa": 95, "shear_modulus_in_GPa": 19, "Young's_modulus_in_GPa": 54}, "notes_on_the_results": {"notes": ["Elastic constants in GPa (atoms relaxed under strains of about 2%): C₁₁ = 112, C₁₂ = 86.0, C₄₄ = 24.9.", "A polycrystal, by Hill's mean: bulk modulus 94.7 GPa, shear modulus 19.2 GPa, Young's modulus 53.9 GPa, Poisson's ratio 0.41.", "A scan of these strained cells with the program dftd4 found no sharp step in D4."]}, "run_times": {"this_calculation": ["Our DFT code, r²SCAN+D4 relaxation in a fixed cell for the elastic constants, 2 runs (3 atoms, 17×17×17 k-mesh, 3 steps): 22 to 30 s each on 16 vCPUs.", "Our DFT code, r²SCAN+D4 relaxation in a fixed cell for the elastic constants (3 atoms, 17×17×17 k-mesh, 1 step): 8 s on 4 vCPUs (AMD EPYC).", "dftd4, D4 dispersion coefficients under strain (3 atoms): 1 s on 4 vCPUs (AMD EPYC).", "Together these used 14 vCPU-minutes."]}}